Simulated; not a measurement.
{"formula": "MnRuBe4", "space_group": "F-43m", "property": "electric field gradients and quadrupole couplings", "method": {"name": "r²SCAN", "program": "dft", "known_error": "In our tests on 74 crystals, none a known magnet or with a U, 83 quadrupole couplings lay typically 10% from the measured ones, but small ones can be far off, and in four salts with nearly degenerate d orbitals Fe's Mössbauer splittings were mostly 1.6 to 3 times too large."}, "notes": ["The gradients are for atoms at rest. Vzz is the tensor's principal value of largest size. A coupling is the size of eQVzz/h, for the isotope's tabulated quadrupole moment Q (Stone, IAEA, INDC(NDS)-0833, 2021).", "The gradients are those of the magnetic state, whose order, uneven filling of the orbitals or slight distortion can give a site a gradient or an asymmetry that the structure's symmetry forbids. Where it makes a site's atoms differ, the largest is given. An NQR line leaves out the hyperfine field of that order, which would split it.", "The remaining notes are on the crystal's structure and ground state.", "r²SCAN can give a metal moments that are too large, or that the real one lacks, and can choose the wrong order."], "values": {"sites": {"Mn": {"Vzz_1e21_V_per_m2": 0.0}, "Ru": {"Vzz_1e21_V_per_m2": 0.0}, "Be": {"Vzz_1e21_V_per_m2": -0.06, "asymmetry": 0.0, "Vzz_axis": "along ⟨111⟩", "isotope": "9Be", "quadrupole_coupling_size_MHz": 0.072, "highest_NQR_line_MHz": 0.036}}}, "structure": {"cell": {"a": 6.078}, "sites": [["Mn", "4a", 0, 0, 0], ["Ru", "4c", 0.25, 0.25, 0.25], ["Be", "16e", 0.6247, 0.6247, 0.6247]], "relaxed_in": "r²SCAN", "starting_structure": "a calculated one from the Alexandria database"}, "ground_state": {"method": "r²SCAN", "program": "dft", "energy_above_hull_meV_per_atom": 0, "magnetic_order": "ferromagnetic"}, "notes_on_the_results": {"notes": ["Among the atoms of Be, Vzz lies along 4 different directions."]}, "run_times": {"this_property": ["r²SCAN single point with electric field gradients, 2 runs (6 atoms, spin-polarised): 55 s (15×15×15 k-mesh) and 1.7 min (19×19×19 k-mesh) on 4 vCPUs (Intel Xeon)."]}}